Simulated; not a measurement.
{"property": "migration barrier of a dopant or an impurity", "host": "SiC", "host_structure": "3C", "guest": "La", "defect": "interstitial La", "charge": 3, "unpaired_electrons": 0, "choice_of_charge": "Only this charge was tried. It needn't be the stable one at a given Fermi level.", "definition": "The highest point of the lowest path that was found on which the guest can travel without end in at least one direction, counted from the defect's lowest form (a form is a relaxed local minimum), at a fixed charge and spin. As for diffusion in equilibrium, the path needn't pass through that form, though a guest that starts there has to get out of it first. The guest may take a host atom's site while that atom stays beside it (within 3.3 Å for the lowest form, unless the path has a lower one, and about 4.7 Å on the way, or 0.3 Å more in the larger cell). It leaves out the energy to form the defect, and any trapping at others.", "method": "Plane-wave PAW DFT in our DFT code, on the host's r²SCAN lattice, with the supercell fixed and all atoms free. Forms were relaxed from many starts and joined by climbing-image elastic bands, in r²SCAN at 420 eV, in 128 sites with one mean-value k-point. The search then went on from its low forms and hops in 250 sites with one mean-value k-point. In all it took 134 relaxations and 126 bands in r²SCAN. r²SCAN's barrier is from single points on the deciding structures, at 520 eV with 2×2×2 k-points. HSE06's adds to each of those the change from r²SCAN to HSE06 in the 128-site cell, where both relaxed the forms and the bands. HSE06 had no search of its own. The barrier has no spin polarisation. Single points at 420 eV, with the searches' k-points, then tested the lowest form and the highest saddle against r²SCAN's triplet and, if that lay under 2.5 eV above, against a start with opposite spins. Warnings about magnetism can come from those. A charged cell has a uniform background, and no correction, which would nearly cancel in a barrier. There is no zero-point, thermal, spin–orbit or added dispersion term.", "known_errors": "Against measured barriers of interstitials, r²SCAN missed 13 in covalent semiconductors, mostly silicon, by 0.11 eV on average (at worst 0.75 too low); 5 of H, Li and He in TiO₂, SnO₂ and In₂O₃ by 0.42 eV on average (at worst 1.15 too low); and 10 loosely measured ones, most in nitrides, by 0.43 eV on average (at worst 1.15 too low). HSE06 did about as well. None was of a halogen or in HfO₂, ZrO₂ or Al₂O₃, and a measured barrier can include trapping or be along a harder direction. The search can miss a lower form or path. A second one, with other random starts and twice the effort, moved 3 of 97 barriers by over 0.1 eV. VASP, on the same structures, came within 0.02 eV of 18 r²SCAN barriers of closed-shell defects in hosts with a gap, on average, and 0.11 at worst.", "migration_barrier_eV": {"r2SCAN": 3.14, "HSE06": 3.27}, "r2SCAN_barrier_is_for_travel": "in all three dimensions", "directions": {"about": "These are r²SCAN's as relaxed, and those by extent count from form A. Directions and planes are in the conventional cell, and stand for their equivalents, which together may span more dimensions than one path does. All but the lowest had a lighter search, and so are upper bounds.", "r2SCAN_barriers_by_extent_of_travel_eV": {"in all three dimensions": 3.08}, "if_it_never_rests_on_a_host_site": {"r2SCAN_barrier_eV": 2.17, "from_a_form_whose_r2SCAN_energy_is_eV": 1.89, "which_is": "La 0.8 Å from a site of Si, with a displaced Si atom 2.3 Å from it. Nearest to the guest are 1 C at 2.00 Å, 1 Si at 2.34 Å and 3 C at 2.46 Å."}}, "path": {"about": "Structures and energies here are r²SCAN's as relaxed, before the final single points, and energies count from form A. A letter stands for all of a form's copies by symmetry, and a hop may be taken either way. Up to five of the lowest forms are listed, with those on the path. Other atoms than those named may lie well off their sites.", "forms": {"A": {"r2SCAN_energy_eV": 0.0, "is": "La 0.5 Å from a site of Si, with a displaced Si atom 2.6 Å from it. Nearest to the guest are 2 C at 2.18 Å, 2 C at 2.47 to 2.49 Å and 1 Si at 2.65 Å."}, "B": {"r2SCAN_energy_eV": 1.89, "is": "La 0.8 Å from a site of Si, with a displaced Si atom 2.3 Å from it. Nearest to the guest are 1 C at 2.00 Å, 1 Si at 2.34 Å and 3 C at 2.46 Å."}, "C": {"r2SCAN_energy_eV": 2.69, "is": "La 0.9 Å from a site of C, with a displaced C atom 2.2 Å from it. Nearest to the guest are 1 C at 2.20 Å, 2 Si at 2.49 to 2.50 Å and 4 C at 2.61 to 2.64 Å."}, "D": {"r2SCAN_energy_eV": 2.8, "is": "La between the sites, with a displaced C atom 2.0 Å from it. Nearest to the guest are 1 C at 2.03 Å and 2 Si at 2.44 to 2.47 Å."}, "E": {"r2SCAN_energy_eV": 2.96, "is": "La between the sites. Nearest to the guest are 1 C at 2.02 Å, 2 Si at 2.43 to 2.46 Å and 1 C at 2.52 Å."}}, "hops": [{"hop": 1, "between": ["A", "B"], "largest_moves": "La by 2.2 Å, Si by 2.0 Å, Si by 1.5 Å and C by 1.2 Å", "r2SCAN_energies_along_it_eV": [0.0, 1.46, 2.21, 2.24, 2.86, 3.08, 2.83, 2.7, 1.89], "is_the_highest": true}], "a_sequence_of_hops_that_repeats": [1, 1], "at_the_highest_saddle": "Nearest to the guest are 1 C at 1.93 Å."}, "r2SCAN_as_relaxed_by_sites_in_the_supercell_eV": {"128": 3.08, "250": 3.08, "128, for the larger cell's form and saddle": 3.33}, "structures": {"about": "The cells are the host's r²SCAN ones. The atoms are those within 4.5 Å of the guest, in Å from it, as r²SCAN relaxed them. The saddle needn't lie beside the lowest form.", "space_group": "F-43m (216)", "conventional_cell_ang": [[4.356, 0.0, 0.0], [0.0, 4.356, 0.0], [0.0, 0.0, 4.356]], "supercell_ang": [[0.0, 10.891, 10.891], [10.891, 0.0, 10.891], [10.891, 10.891, 0.0]], "lowest_form": ["La 0.00 0.00 0.00", "C 1.37 -1.41 -0.92", "C -1.42 1.38 -0.91", "C 1.15 1.16 1.86", "C -1.19 -1.17 1.85", "Si -0.02 -0.01 2.65", "Si 2.27 -0.07 -1.81", "Si -0.09 2.28 -1.81", "Si 0.04 -2.30 -1.81", "Si -2.31 0.05 -1.81", "Si 2.18 2.19 0.50", "C 1.05 1.06 -2.76", "C -1.10 -1.09 -2.76", "Si -2.22 -2.21 0.49", "Si 2.23 -2.26 0.44", "Si -2.28 2.24 0.44", "C 3.21 1.04 -0.59", "C 1.03 3.23 -0.59", "C -1.08 -3.25 -0.59", "C -3.27 -1.07 -0.59", "Si 2.37 0.01 2.72", "Si 0.00 2.38 2.72", "Si -0.05 -2.40 2.71", "Si -2.42 -0.03 2.71", "C 3.26 -1.11 1.57", "C -1.13 3.27 1.57", "C 1.08 -3.29 1.57", "C -3.31 1.09 1.57", "Si -0.02 -0.01 -3.88", "C 1.03 -1.07 3.75", "C -1.08 1.05 3.75", "Si 4.35 -0.02 0.48", "Si -0.03 4.37 0.48", "Si -0.02 -4.39 0.48", "Si -4.40 0.00 0.48"], "highest_saddle": ["La 0.00 0.00 0.00", "C 1.93 0.00 0.00", "Si -0.56 1.69 1.69", "Si -0.56 -1.69 -1.69", "C -1.27 -2.25 -0.05", "C -1.27 0.05 2.25", "C -1.27 -0.04 -2.25", "C -1.27 2.25 0.04", "Si -2.38 -1.10 1.10", "Si -2.38 1.10 -1.10", "Si 2.39 -1.19 1.19", "Si 2.39 1.19 -1.19", "C 1.00 -2.11 2.11", "C 1.00 2.11 -2.11", "C 1.05 -2.24 -2.24", "C 1.05 2.24 2.24", "C -3.41 0.00 0.00", "Si -0.08 -3.29 1.06", "Si -0.08 -1.06 3.29", "Si -0.08 1.06 -3.29", "Si -0.08 3.29 -1.06", "C 3.30 -2.27 0.00", "C 3.30 0.01 2.27", "C 3.30 2.27 0.00", "C 3.30 0.00 -2.27", "Si 2.14 -3.29 -1.07", "Si 2.14 -1.07 -3.29", "Si 2.14 1.07 3.29", "Si 2.14 3.29 1.07", "Si -2.37 -3.36 -1.11", "Si -2.37 1.11 3.36", "Si -2.37 -1.11 -3.36", "Si -2.37 3.36 1.11", "C 1.01 -4.36 -0.01", "C 1.01 0.01 4.36", "C 1.01 -0.01 -4.36", "C 1.01 4.36 0.01"]}, "warnings_in_any_run_including_those_set_aside": {"cutoff_below_recommended": "The cutoff of 420 eV is below the recommended 500 eV.", "barrier_in_doubt": "The path is highest at an end point, so it has no barrier, to the accuracy of force_tolerance.", "neb_end_point": "The last end point is at least 0.939 eV higher than another geometry on the same side of the energy maximum, so the barrier from this end point is underestimated.", "gap_may_close": "The band gap may be spurious or overestimated because this calculation uses exact exchange with too few k-points.", "lost_moment": "An atom or the cell lost its initial magnetic moment."}, "run_times": ["a first look at one charge, with several r²SCAN relaxations side by side, in our DFT code (129 atoms): 177 s on 16 vCPUs (AMD EPYC).", "a stretch of the search, which is many r²SCAN relaxations and elastic bands, in our DFT code, 5 runs (129 to 251 atoms): 1,161 to 6,886 s each on 16 vCPUs (AMD EPYC).", "r²SCAN single point, in our DFT code, 2 runs (129 atoms): 19 to 29 s each on 16 vCPUs (AMD EPYC).", "r²SCAN single point, at the higher cutoff and on the finer mesh, in our DFT code, 2 runs (251 atoms): 102 to 105 s each on 16 vCPUs (AMD EPYC).", "relaxations in r²SCAN and then in HSE06, in our DFT code (129 atoms): 79 s on 16 vCPUs (AMD EPYC).", "elastic bands in r²SCAN and then in HSE06, with their ends' relaxations, in our DFT code (129 atoms): 908 s on 16 vCPUs (AMD EPYC).", "HSE06 single point, in our DFT code (129 atoms): 61 s on 16 vCPUs (AMD EPYC).", "r²SCAN single points that test a closed shell against spin-polarised states, in our DFT code (251 atoms): 279 s on 16 vCPUs (AMD EPYC).", "r²SCAN and HSE06 single points that test a closed shell against spin-polarised states, in our DFT code, 2 runs (129 atoms): 411 to 508 s each on 16 vCPUs (AMD EPYC)."]}